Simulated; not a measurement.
{"formula": "PrCuGa3", "space_group": "I4mm", "property": "barrier to an atom's migration", "of": {"atom": "Ga", "mechanism": "interstitial", "path": "the easiest"}, "method": {"name": "a search for hops in the learned potential PET-OMat, which gave no path to be calculated in r²SCAN", "program": "UPET 0.3.1 and ASE 3.30", "known_error": "For self-interstitials in our tests, plain r²SCAN was within 0.06 eV of the measured barrier in four pure metals, and 0.8 eV above it in platinum."}, "notes": ["The search ran in the learned potential PET-OMat, in a supercell of 45 atoms that repeats every 10.4 Å, with the crystal's lattice held. The interstitial and its saddles were then relaxed again in a cell of 270 atoms (17.9 Å), whose energies are given.", "Within one search, any second potential only recalculates the energies, with no atom moved, and its figures aren't given here.", "The remaining notes are on the crystal's structure and ground state.", "Pr is calculated as trivalent, with its 4f electrons held in the core, so their moment and levels are left out. Its PAW file is pslibrary's, regenerated with an added f projector that was set by agreement with VASP."], "caution": "Some of these results are doubtful; see the notes after them.", "structure": {"cell": {"a": 4.23, "c": 10.39}, "sites": [["Pr", "2a", 0, 0, 0], ["Cu", "2a", 0, 0, 0.3638], ["Ga", "2a", 0, 0, 0.5934], ["Ga", "4b", 0, 0.5, 0.2487]], "relaxed_in": "r²SCAN", "starting_structure": "a measured one from the Crystallography Open Database"}, "values": {"barrier_eV": null}, "ground_state": {"method": "r²SCAN", "program": "our DFT code", "energy_above_hull_meV_per_atom": 0, "magnetic_order_without_4f_moments": "none"}, "notes_on_the_results": {"notes": ["No barrier is given, since in the learned potential PET-OMat the extra Ga takes a site of Cu and pushes that atom out, which would then move on in its place.", "The interstitial can rest in several forms. The lowest turned up only along one of the paths, and is at (0.00, 0.00, 0.37), with 1 Cu at 2.42 Å and 5 Ga at 2.47 to 2.69 Å (1 atom of Cu has moved 2.4 Å). Form A, which is 0.43 eV higher, is a pair of Ga atoms 2.28 Å apart that share one Ga2 site. Form B, which is 0.69 eV higher, is at (0.00, 0.50, 0.96), with 2 Cu at 2.35 Å, 3 Ga at 2.49 to 2.58 Å and 2 Pr at 2.67 Å. Form C, which is as low, is a pair of Ga atoms 2.33 Å apart that share one Ga2 site. Form D, which is 0.91 eV higher, is a pair of Ga atoms 2.26 Å apart that share one Ga2 site.", "Energies are counted from the interstitial's lowest form. The interstitial's lowest hops are one from form A to form A, in which 3 atoms move together, by 1.38, 1.14 and 1.14 Å, with its saddle at 0.65 eV; one from form C to form B, in which 2 atoms move together, by 2.69 and 0.81 Å, at 0.80 eV; one from form C to form B, in which 2 atoms move together, by 0.97 and 0.81 Å, at 0.82 eV; one from form C to form D, in which 2 atoms move together, by 1.55 and 0.97 Å, at 0.94 eV in the smaller cell; one from form C to form A, in which the interstitial only turns in place, 2 atoms moving by 1.82 and 1.44 Å, at 0.95 eV. A saddle that is given only for the smaller cell couldn't be followed into the larger. Of 40 candidate hops, 26 were followed to a saddle, and 7 of those proved to be several hops in a row. The search dropped 7 of the 40 beforehand, for lying over about 5 eV halfway or for sliding to another resting place.", "As the potential relaxes them, without DFT, the hops that it followed to a saddle cross the crystal in the ab plane at 0.65 eV, which fails a check and may be far off. That figure doesn't count as a value. Every barrier, place, length and energy here, but the perfect crystal's, comes from structures that the learned potential relaxed and DFT didn't.", "The remaining notes are on the crystal's structure and ground state.", "Learned potentials relaxed some other structures of this formula and put them higher, and DFT didn't calculate them, so one may still be lower."]}, "run_times": {"this_property": ["The learned potential PET-OMat, relaxations and nudged elastic bands for an interstitial's hops, then single points of the smaller cell in MACE-MPA-0 (46 atoms, at least 26 paths, minima and saddles relaxed again with 271 atoms): 34 min on 16 vCPUs (Intel Xeon)."]}}